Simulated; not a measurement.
{"formula": "SrBi2Nb2O9", "space_group": "Cmc2_1", "property": "relaxed structure and ground state", "method": {"name": "PBE", "program": "dft", "in_general": "The crystal is relaxed with density functional theory in a plane-wave PAW code, using PBE, a GGA functional, with spin. DFT starts from a learned potential's guess (PET-MAD or PET-OMat) where that lies near the starting structure, and from the starting structure too where the guess goes far. A few collinear magnetic orders are tried wherever a moment survives, and the relaxation keeps the starting symmetry unless such an order lowers it. All this is at 0 K, for perfectly ordered crystals, without zero-point energy, spin–orbit coupling, a Hubbard U or long-range dispersion forces.", "caveats": ["Spin–orbit coupling, which is left out, may narrow this gap. In our tests on 266 insulators with bismuth, pooled over methods from PBE and r²SCAN to hybrids and G₀W₀, it took 0.45 eV off the gap in the median, and up to 1.7."]}, "structure": {"cell": {"a": 25.343, "b": 5.624, "c": 5.667}, "sites": [["Sr", "4a", 0, 0.2497, 0], ["Bi", "8b", 0.2, 0.2167, 0.0888], ["Nb", "8b", 0.0822, 0.2508, 0.4962], ["O", "4a", 0, 0.301, 0.4559], ["O", "8b", 0.066, 0.0203, 0.7325], ["O", "8b", 0.0846, 0.4772, 0.1948], ["O", "8b", 0.1545, 0.1774, 0.458], ["O", "8b", 0.2496, 0.4796, 0.2931]], "relaxed_in": "PBE", "starting_structure": "a calculated one from the Materials Project", "before_relaxation": {"space_group": "Cmc2_1", "cell": {"a": 25.405, "b": 5.648, "c": 5.688}, "sites": [["Sr", "4a", 0, 0.2484, 0], ["Bi", "8b", 0.2003, 0.2138, 0.0822], ["Nb", "8b", 0.0827, 0.2513, 0.4919], ["O", "4a", 0, 0.3065, 0.4506], ["O", "8b", 0.0653, 0.0242, 0.7326], ["O", "8b", 0.0863, 0.471, 0.1856], ["O", "8b", 0.1551, 0.1689, 0.4544], ["O", "8b", 0.2493, 0.4784, 0.291]]}}, "values": {"volume_Å3_per_atom": 14.42, "density_g_per_cm3": 6.87, "formation_energy_eV_per_atom": -2.285, "band_gap_eV": 2.6, "least_direct_gap_eV": 2.6, "magnetic_order": "none"}, "notes_on_the_results": {"notes": ["Relaxed SrBi₂Nb₂O₉: space group Cmc2_1, 28 atoms in the primitive cell, 14.42 Å³ per atom, 6.87 g/cm³", "Neighbours: Sr has 12 O (8 at 2.54 to 2.73 and 4 at 3.10 to 3.15 Å) [distorted SrO₁₂ cuboctahedron]. Bi has 6 O at 2.18 to 2.70 Å. Nb has 6 O at 1.89 to 2.17 Å [NbO₆ octahedron, uneven bonds, angles 80 to 102°]. O1 has 2 Nb at 2.12 Å (160° apart) and 4 Sr (2 at 2.54 to 2.60 and 2 at 3.10 to 3.11 Å). O2 has 2 Nb at 1.91 and 2.17 Å (157° apart) and 2 Sr at 2.60 and 2.62 Å. O3 has 2 Nb at 1.90 and 2.13 Å (163° apart) and 2 Sr at 2.73 and 3.15 Å. O4 has 1 Nb at 1.89 Å and 2 Bi at 2.40 and 2.61 Å. O5 has 4 Bi (3 at 2.18 to 2.38 and 1 at 2.70 Å). The shortest Sr–Nb distance is 3.50 Å, Bi–Bi 3.74 Å, Bi–Nb 3.78 Å, Nb–Nb 3.99 Å and Sr–Sr 3.99 Å.", "Formation energy: −2.285 eV per atom, from fcc Sr (space group Fm-3m), rhombohedral Bi (space group R-3m), bcc Nb (space group Im-3m) and O₂ molecules.", "Magnetism: no moments survive from a start with parallel spins.", "Band gap (PBE): 2.60 eV, direct, at the zone-boundary point k = (1, 0, 0). The conduction bands are as low at Γ, to within 0.01 eV. Spin–orbit coupling, which is left out, may narrow this gap. In our tests on 266 insulators with bismuth, pooled over methods from PBE and r²SCAN to hybrids and G₀W₀, it took 0.45 eV off the gap in the median, and up to 1.7. Here k is in the reciprocal axes of the conventional cell."]}, "run_times": {"this_calculation": ["The learned potential PET-MAD, first guess at the structure, which DFT may not use (28 atoms): 14 s on 4 vCPUs (AMD EPYC).", "PBE single point, 2 runs (28 atoms): 23 s (36 k-points, spin-polarised) and 27 s (100 k-points) on 4 vCPUs (AMD EPYC).", "PBE relaxation (28 atoms, 36 k-points, 8 steps): 12 s on 16 vCPUs (AMD EPYC).", "PBE single point with band energies (28 atoms, 20 k-points, bands at 43 k-points): 16 s on 16 vCPUs (Intel Xeon).", "PBE single point with band energies (28 atoms, 20 k-points, bands at 10 k-points): 15 s on 4 vCPUs (AMD EPYC).", "Together these used 13 vCPU-minutes."]}}